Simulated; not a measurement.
{"formula": "ScO", "space_group": "P6_3/m", "property": "plasma frequency and Fermi velocity", "method": {"name": "r²SCAN", "program": "The DFT code and BoltzTraP2 26.3.1", "known_error": "In our tests on 28 metals, its plasma frequencies missed the measured ones by 13% in the median and were mostly too high, most of all in the magnets Fe and FeSn, at 1.7 and 2.6 times the measured."}, "notes": ["BoltzTraP2 interpolated the bands from 364 irreducible k-points. The sums over the Fermi surface are at 300 K, without spin–orbit coupling. The plasma frequency is Drude's, unscreened. All electrons are taken to have one mean free path λ, which isn't calculated. Correlations that make electrons heavier are left out."], "caution": "Some of these results are doubtful; see the notes after them.", "structure": {"cell": {"a": 8.03, "c": 3.519}, "sites": [["Sc", "6h", 0.1262, 0.4406, 0.25], ["O", "6h", 0.0308, 0.6584, 0.25]], "relaxed_in": "r²SCAN", "starting_structure": "a calculated one from the Alexandria database"}, "values": {"plasma_frequency_eV": 2.05, "rms_fermi_velocity_1e5_m_per_s": 4.27, "resistivity_times_mean_free_path_1e-16_ohm_m2": 50.5, "lowest_plasma_frequency_eV": 0.89, "highest_plasma_frequency_eV": 3.32, "resistivity_times_mean_free_path_along_best_axis_1e-16_ohm_m2": 19.3, "resistivity_times_mean_free_path_along_worst_axis_1e-16_ohm_m2": 267}, "ground_state": {"method": "r²SCAN", "program": "dft", "energy_above_hull_meV_per_atom": 115, "magnetic_order": "none"}, "notes_on_the_results": {"notes": ["The plasma frequency is 0.89 eV in the ab plane and 3.32 along c, with a root mean square of 2.05. On their own k-mesh, these sums have 0.14 states per eV and atom at the Fermi level.", "The resistivity times λ is 267 × 10⁻¹⁶ Ω m² in the ab plane and 19.3 along c, with a harmonic mean of 50.5.", "Its free electrons move almost only along one direction. Such a metal often opens a gap by a Peierls distortion, which needs a larger cell or less symmetry than the relaxation allows.", "The remaining notes are on the crystal's structure and ground state.", "Another structure of this formula, one from the Materials Project in space group Fm-3m, lies 17 meV per atom below the crystal."]}, "run_times": {"this_property": ["r²SCAN single point with band energies (12 atoms, 275 k-points, bands at 56 k-points): 23 s on 4 vCPUs (Intel Xeon).", "r²SCAN single point with band energies, 4 runs (12 atoms, 275 k-points): from 6 s (bands at 120 k-points) to 16 s (bands at 320 k-points) on 16 vCPUs, summing to 51 s.", "BoltzTraP2, band interpolation and Boltzmann transport, 3 runs (12 atoms, 3 bands): from 2 s (120 irreducible k-points) to 3 s (364 irreducible k-points) on 4 vCPUs (Intel Xeon), summing to 8 s.", "Together these used 16 vCPU-minutes."]}}